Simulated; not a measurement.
{"formula": "Rh2CuSb", "space_group": "I4/mmm", "property": "orbital make-up of the electronic states", "method": {"name": "r²SCAN, with Löwdin's projections of the states", "program": "our DFT code", "known_error": "In our tests on 61 crystals, our DFT code and VASP agreed within 0.05 eV on a centre and 1 point on a share nine times in ten, but another choice of orbitals often changes a share by 10 to 60% of itself, and typically moves a centre by 0.1 eV, or by 0.3 for an early metal's d and 0.7 for a metal's p."}, "notes": ["Our DFT code projects the states on free atoms' orbitals, made orthogonal by Löwdin's method, and our own script averages over energy, so counts and shares are approximate.", "A shell's centre is the mean energy of the middle 80% of its filled states, over all its element's atoms, and its marks are the means around their 10% and 90% points. Its count includes its share of the bonds, so a formally empty shell has one too.", "Energies are from the Fermi level, and states are counted down to −12 eV, or −17 for Sb 5s and Sb 5p. A shell may have gaps between its marks, so its centre is a mean and needn't be a level. Weight in a distant band can pull a mark far out, and the centre too.", "Densities of states are of both spins, and are converged to about 5%, except beside narrow peaks and in dips. Those at the Fermi level are averaged over about 0.1 eV, so beside a steep edge they take in its tail.", "The rest of the states lies in shells that aren't named, such as most elements' outer s, or in no orbital, as between the atoms. Most metals' empty p shells aren't projected on, so their neighbours' counts and shares take in part of that weight.", "These states are calculated without spin–orbit coupling, which would split Sb 5p."], "values": {"filled_shells": {"Rh 4d": {"electrons_per_atom": 8.6, "centre_eV": -2.76, "lower_mark_eV": -5.3, "upper_mark_eV": -0.9}, "Cu 3d": {"electrons_per_atom": 9.8, "centre_eV": -2.75, "lower_mark_eV": -4.2, "upper_mark_eV": -1.4}, "Sb 5s": {"electrons_per_atom": 1.5, "centre_eV": -11.13, "lower_mark_eV": -11.9, "upper_mark_eV": -6.4}, "Sb 5p": {"electrons_per_atom": 3.2, "centre_eV": -5.24, "lower_mark_eV": -7.0, "upper_mark_eV": -2.0}}, "states_at_the_fermi_level_per_eV_per_atom": 0.32, "mean_states_per_eV_per_atom_in_ranges_from_the_fermi_level": {"−1.5 to 0 eV": 1.0, "−0.3 to 0 eV": 0.35, "0 to 0.3 eV": 0.31, "0 to 1.5 eV": 0.45}, "shares_at_the_fermi_level_percent": {"Rh 4d": 62, "Sb 5p": 15, "Cu 3d": 9, "Sb 5s": 2, "the rest": 11}, "states_at_the_fermi_level_per_eV_per_atom_of_its_element": {"Rh 4d": 0.4, "Cu 3d": 0.12, "Sb 5s": 0.03, "Sb 5p": 0.19}}, "structure": {"cell": {"a": 4.155, "c": 6.77}, "sites": [["Rh", "4d", 0, 0.5, 0.25], ["Cu", "2a", 0, 0, 0], ["Sb", "2b", 0, 0, 0.5]], "relaxed_in": "r²SCAN", "starting_structure": "a calculated one from the Open Quantum Materials Database"}, "ground_state": {"method": "r²SCAN", "program": "our DFT code", "energy_above_hull_meV_per_atom": 0, "magnetic_order": "none"}, "notes_on_the_results": {"notes": ["Within 1.5 eV of the Fermi level the density of states, per eV and atom and averaged over about 0.1 eV, is highest (1.80) at −1.05 eV. It stays above half of that from −1.58 to −0.78 eV, which reaches beyond those 1.5 eV. Within 1.5 eV of the Fermi level it is lowest (0.30) at +0.20 eV."]}, "run_times": {"this_property": ["Our DFT code, r²SCAN single point with density of states (4 atoms, 11×11×11 k-mesh, 19×19×19 k-mesh for the density of states): 27 s on 4 vCPUs (AMD EPYC)."]}}